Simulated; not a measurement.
{"material": "amorphous SiO₂/largely crystalline HfO₂ with an oxide layer of 75% Nb and 25% Ta", "family": "dipole layers between amorphous silica and largely crystalline hafnia", "design": {"dopant": "Ta", "codopant": "Nb", "share": 75}, "added_cations_1e14_per_cm2": {"Nb": 5.44, "Ta": 1.81}, "method": "Learned potentials made this structure. NEP89 quenched the two films, and PET-MAD relaxed them, and then, with every mass set to 25 u, melted the middle of the stack at 5000 K, held it at 3200 K for 4.5 ps, cooled it to 1400 K in 9 ps and then to 100 K, and relaxed it. r²SCAN at 500 eV (PAW, Γ point, dipole correction) then relaxed it for up to 12 steps, towards 0.12 eV/Å. Atoms tagged 0 stayed where the potentials put them, and those tagged 2 moved as one body. The undoped stacks' and crystalline oxides' values were calculated beforehand in the DFT code, with the same PAW files. A threshold shift is the vacuum step of a blank, which is the same stack with a layer of HfO₂, less this stack's.", "check_against_measurements": "This method missed its check: for six elements, differences between mean shifts were 0.32 V off, where 0.25 was allowed and predicting no change gives 0.44. That supports a large change's direction, and not its size. The other quantities are unchecked. No measured shift was compared for Nb.", "limits": "There is no silicon channel, gate metal or fixed charge, and the layer was put at the interface by hand. The potentials have no explicit long-range electrostatics. PET-MAD's energies favour large dipoles more than r²SCAN's do, so it probably exaggerates differences between layers. The slab's free faces can set its gap. The melt's height is fixed by an assumed volume for each oxide, which the added thickness mostly repeats.", "note": "This is one small glass. Its step scatters from glass to glass by 0.6 to 1.2 V, depending on the layer, so only the mean of many is a prediction. A state's shares are as the DFT code divides it among the atoms, and another division would give other shares.", "zero_of_the_shifts": "The blank only adds HfO₂ to HfO₂, which should shift nothing, yet its vacuum step lies 0.26 ± 0.05 V from that of the stack with no layer, for an unknown cause. So the zero of these shifts is unsure by about that much, and those from the blank were mostly more negative than the measured ones.", "threshold_shift_of_all_cells_V": {"mean": -0.292, "standard_error": 0.065, "cells": 128, "mean_from_the_stack_with_no_layer": -0.027}, "r2SCAN": {"vacuum_step_hafnia_less_silica_eV": -1.329, "slab_gap_eV": 3.492, "highest_filled_state_shares": {"O": 0.95, "Si": 0.0, "Hf": 0.05, "Nb": 0.0, "Ta": 0.0}, "lowest_empty_state_shares": {"O": 0.31, "Si": 0.01, "Hf": 0.02, "Nb": 0.56, "Ta": 0.1}, "threshold_shift_V": -0.351, "largest_force_left_eV_per_angstrom": 0.214, "dopants": {"Nb": {"effective_coordination_number": 4.13, "oxygen_bond_angstrom": 1.881, "share_of_its_oxygens_on_Si": 0.32, "share_of_its_oxygens_on_Hf": 0.27}, "Ta": {"effective_coordination_number": 5.04, "oxygen_bond_angstrom": 1.935, "share_of_its_oxygens_on_Si": 0.3, "share_of_its_oxygens_on_Hf": 0.4}}, "Si_O_Si_bridges": 43, "oxygens_on_one_Si": 10, "O_O_bonds": 0}, "structure_from_the_learned_potentials": {"cell_angstrom": [10.5, 10.5, 30.0], "elements": "O O Si O O Si O Si Si O O O Si O O O O O O O O O O Si O O O O O Si Si O Si Si O O O O Si O O O O Si Si O Si Si Si O O Si Si O Si O O O Si O O O Si O Si O O Si O O O Si O O Hf O O O Hf O Hf O O O O O O Hf O O Hf O O O O O Hf O Hf O Hf O Hf O Hf Hf O Hf Hf Hf O Hf O O Hf O O Hf O Hf O Hf O O O O O O O O Hf Hf O Hf O O O O Hf O Hf O O O O Nb O O O O Nb O Ta O Nb Nb O O O Nb O O O O Ta O O O Nb O O O", "tags": "1011100100000111101111000110011001011110001000101000001011010010000110101212212112111221121111211222112222122221212121221122122111121112222112121111111111111111111111111111", "positions_angstrom": [[7.553, 9.026, 11.617], [4.267, 9.809, 8.911], [1.341, 9.141, 11.882], [10.084, 4.184, 12.956], [10.277, 8.864, 12.244], [1.011, 0.326, 6.864], [6.202, 9.382, 6.99], [6.175, 9.97, 11.748], [4.406, 6.244, 7.332], [1.91, 1.123, 5.762], [3.037, 5.492, 7.723], [6.726, 3.792, 5.303], [10.164, 8.204, 6.751], [1.193, 6.622, 9.988], [0.546, 2.672, 16.146], [2.232, 8.054, 12.707], [8.178, 2.656, 11.824], [7.624, 4.59, 7.721], [5.03, 8.777, 11.353], [2.934, 1.024, 10.45], [1.55, 0.122, 12.489], [1.923, 9.158, 10.374], [8.337, 10.475, 7.981], [10.288, 6.881, 9.292], [7.386, 8.302, 9.029], [2.169, 4.216, 9.547], [7.397, 4.484, 13.529], [5.408, 3.419, 7.584], [9.9, 5.67, 8.286], [2.251, 8.072, 14.329], [2.447, 1.366, 11.983], [10.489, 1.35, 7.569], [3.357, 1.663, 6.289], [2.323, 5.587, 10.472], [8.288, 2.269, 6.649], [1.894, 5.196, 11.974], [3.742, 6.429, 10.531], [6.516, 6.717, 10.816], [7.695, 7.784, 10.515], [9.252, 4.658, 5.799], [2.946, 2.609, 7.57], [0.332, 9.541, 6.138], [3.62, 1.494, 13.105], [2.288, 4.052, 7.898], [7.985, 3.82, 6.331], [8.599, 2.178, 9.285], [7.414, 2.241, 10.457], [4.647, 9.438, 7.37], [2.769, 10.214, 9.466], [0.233, 6.815, 6.116], [1.908, 10.267, 8.088], [6.268, 4.406, 8.574], [8.918, 1.454, 7.887], [4.84, 5.424, 5.967], [1.207, 4.032, 12.842], [10.433, 8.205, 8.365], [5.03, 6.31, 12.754], [6.485, 3.528, 9.946], [7.622, 9.087, 7.644], [9.142, 7.069, 10.436], [4.16, 0.255, 6.517], [5.475, 5.844, 8.541], [8.619, 3.478, 13.145], [4.175, 7.852, 7.123], [10.364, 5.351, 6.754], [8.543, 8.26, 6.591], [1.026, 4.237, 6.897], [5.005, 7.106, 11.331], [3.32, 3.968, 17.169], [4.233, 2.712, 5.373], [6.563, 0.832, 10.799], [5.255, 3.833, 5.988], [8.306, 0.586, 20.617], [6.837, 0.7, 24.637], [7.305, 2.403, 20.547], [6.84, 4.199, 24.647], [1.586, 0.698, 24.638], [6.162, 5.201, 18.624], [2.881, 9.44, 24.268], [7.4, 6.322, 15.926], [7.07, 5.839, 20.555], [9.607, 2.447, 22.878], [5.822, 2.385, 19.155], [0.491, 9.208, 19.112], [5.873, 7.858, 14.548], [9.278, 7.699, 24.69], [6.885, 5.946, 22.685], [4.426, 4.069, 19.123], [5.701, 4.295, 20.984], [6.882, 9.449, 22.68], [2.073, 5.98, 20.576], [0.494, 0.784, 20.804], [3.648, 6.023, 19.071], [5.736, 7.562, 20.794], [6.886, 2.456, 22.683], [0.584, 6.034, 19.23], [9.9, 4.279, 19.349], [1.634, 5.944, 22.685], [2.884, 2.443, 24.271], [6.838, 7.7, 24.639], [7.218, 9.387, 20.557], [5.831, 0.713, 21.125], [8.133, 9.446, 24.264], [4.354, 9.442, 22.878], [0.22, 0.697, 23.164], [8.134, 2.445, 24.268], [3.018, 7.78, 20.74], [8.134, 5.946, 24.27], [2.882, 5.941, 24.273], [0.219, 7.696, 23.164], [4.027, 7.693, 24.695], [4.577, 0.682, 19.56], [4.032, 4.192, 24.697], [5.608, 7.803, 17.388], [5.468, 7.694, 23.167], [0.522, 7.717, 21.124], [4.356, 5.944, 22.885], [9.727, 0.43, 19.0], [1.585, 7.693, 24.64], [0.222, 4.197, 23.168], [1.23, 5.667, 16.498], [1.889, 9.491, 20.54], [9.278, 0.694, 24.689], [9.605, 9.448, 22.872], [8.923, 2.444, 19.141], [4.026, 0.688, 24.691], [1.636, 2.453, 22.684], [3.087, 6.902, 15.002], [0.525, 4.117, 21.079], [3.069, 0.715, 20.934], [4.497, 7.908, 19.18], [5.473, 4.196, 23.172], [8.28, 7.597, 20.893], [1.863, 2.432, 20.558], [3.068, 4.124, 20.648], [4.358, 2.446, 22.884], [1.632, 9.444, 22.681], [9.282, 4.194, 24.691], [5.468, 0.694, 23.165], [3.312, 1.42, 15.918], [9.78, 7.638, 19.531], [1.589, 4.196, 24.646], [8.58, 6.885, 13.557], [9.606, 5.946, 22.881], [3.314, 2.189, 18.888], [6.21, 5.862, 14.17], [8.308, 4.243, 20.759], [5.604, 10.342, 15.879], [1.506, 2.656, 12.057], [1.125, 0.801, 17.981], [7.537, 5.082, 17.267], [0.665, 8.111, 14.772], [2.019, 2.195, 17.236], [1.992, 4.119, 14.264], [9.446, 8.336, 13.927], [6.484, 8.686, 16.006], [8.502, 6.01, 18.869], [8.305, 9.083, 15.27], [3.082, 9.462, 14.672], [9.093, 2.562, 16.286], [8.802, 2.45, 14.418], [3.334, 9.561, 18.981], [5.696, 10.461, 13.217], [7.242, 3.401, 16.535], [4.223, 0.398, 14.577], [8.529, 9.22, 18.896], [9.372, 4.333, 17.252], [5.832, 9.623, 19.151], [2.661, 5.144, 15.734], [5.041, 5.04, 15.186], [1.048, 3.202, 18.79], [9.025, 0.921, 17.032]]}, "structure_after_r2SCAN": {"cell_angstrom": [10.5, 10.5, 30.0], "elements": "O O Si O O Si O Si Si O O O Si O O O O O O O O O O Si O O O O O Si Si O Si Si O O O O Si O O O O Si Si O Si Si Si O O Si Si O Si O O O Si O O O Si O Si O O Si O O O Si O O Hf O O O Hf O Hf O O O O O O Hf O O Hf O O O O O Hf O Hf O Hf O Hf O Hf Hf O Hf Hf Hf O Hf O O Hf O O Hf O Hf O Hf O O O O O O O O Hf Hf O Hf O O O O Hf O Hf O O O O Nb O O O O Nb O Ta O Nb Nb O O O Nb O O O O Ta O O O Nb O O O", "tags": "1011100100000111101111000110011001011110001000101000001011010010000110101212212112111221121111211222112222122221212121221122122111121112222112121111111111111111111111111111", "positions_angstrom": [[7.687, 9.026, 11.524], [4.267, 9.809, 8.911], [1.55, 9.118, 11.937], [10.188, 4.085, 12.776], [10.513, 8.807, 12.352], [1.011, 0.326, 6.864], [6.202, 9.382, 6.99], [6.339, 9.965, 11.65], [4.406, 6.244, 7.332], [1.91, 1.123, 5.762], [3.037, 5.492, 7.723], [6.726, 3.792, 5.303], [10.164, 8.204, 6.751], [1.208, 6.629, 9.958], [0.81, 2.53, 15.97], [2.504, 8.038, 12.719], [8.168, 2.594, 11.814], [7.624, 4.59, 7.721], [5.126, 8.803, 11.37], [2.973, 1.036, 10.397], [1.806, 0.091, 12.543], [2.001, 9.142, 10.39], [8.337, 10.475, 7.981], [10.288, 6.881, 9.292], [7.386, 8.302, 9.029], [2.191, 4.222, 9.54], [7.547, 4.57, 13.349], [5.408, 3.419, 7.584], [9.9, 5.67, 8.286], [2.711, 8.147, 14.329], [2.646, 1.35, 11.973], [10.489, 1.35, 7.569], [3.357, 1.663, 6.289], [2.363, 5.618, 10.427], [8.288, 2.269, 6.649], [1.98, 5.21, 11.929], [3.762, 6.503, 10.458], [6.548, 6.715, 10.837], [7.731, 7.762, 10.49], [9.252, 4.658, 5.799], [2.946, 2.609, 7.57], [0.332, 9.541, 6.138], [3.939, 1.472, 12.943], [2.288, 4.052, 7.898], [7.985, 3.82, 6.331], [8.599, 2.178, 9.285], [7.417, 2.24, 10.431], [4.647, 9.438, 7.37], [2.781, 10.217, 9.456], [0.233, 6.815, 6.116], [1.908, 10.267, 8.088], [6.268, 4.406, 8.574], [8.918, 1.454, 7.887], [4.84, 5.424, 5.967], [1.311, 4.027, 12.782], [10.433, 8.205, 8.365], [4.974, 6.241, 12.682], [6.488, 3.533, 9.945], [7.622, 9.087, 7.644], [9.164, 7.032, 10.446], [4.16, 0.255, 6.517], [5.475, 5.844, 8.541], [8.719, 3.459, 13.066], [4.175, 7.852, 7.123], [10.364, 5.351, 6.754], [8.543, 8.26, 6.591], [1.026, 4.237, 6.897], [5.023, 7.125, 11.312], [3.462, 3.971, 17.035], [4.233, 2.712, 5.373], [6.594, 0.809, 10.668], [5.255, 3.833, 5.988], [8.743, 0.518, 20.282], [7.312, 0.576, 24.367], [7.684, 2.298, 20.254], [7.315, 4.076, 24.377], [2.061, 0.574, 24.368], [6.53, 5.154, 18.418], [3.356, 9.317, 23.998], [7.506, 6.172, 15.662], [7.502, 5.734, 20.304], [10.082, 2.324, 22.608], [6.213, 2.284, 18.874], [0.918, 9.072, 18.847], [6.22, 7.793, 14.235], [9.754, 7.576, 24.42], [7.36, 5.823, 22.415], [4.799, 3.972, 18.869], [6.154, 4.15, 20.728], [7.357, 9.326, 22.41], [2.488, 5.876, 20.318], [0.938, 0.66, 20.548], [4.032, 5.923, 18.83], [6.189, 7.441, 20.542], [7.361, 2.333, 22.413], [0.992, 5.895, 18.979], [10.304, 4.175, 19.076], [2.109, 5.82, 22.415], [3.359, 2.32, 24.001], [7.313, 7.577, 24.369], [7.664, 9.287, 20.288], [6.282, 0.611, 20.835], [8.608, 9.323, 23.994], [4.829, 9.319, 22.608], [0.695, 0.574, 22.894], [8.609, 2.322, 23.998], [3.458, 7.679, 20.501], [8.609, 5.823, 24.0], [3.358, 5.818, 24.003], [0.694, 7.573, 22.894], [4.502, 7.57, 24.425], [4.992, 0.573, 19.278], [4.507, 4.069, 24.427], [5.855, 7.678, 17.117], [5.943, 7.571, 22.898], [0.983, 7.585, 20.847], [4.831, 5.821, 22.615], [10.156, 0.275, 18.695], [2.06, 7.57, 24.37], [0.698, 4.074, 22.898], [1.447, 5.862, 16.354], [2.323, 9.386, 20.266], [9.753, 0.571, 24.419], [10.08, 9.324, 22.602], [9.29, 2.363, 18.652], [4.501, 0.565, 24.421], [2.111, 2.33, 22.414], [3.491, 6.92, 14.974], [0.947, 4.001, 20.813], [3.52, 0.603, 20.669], [4.904, 7.798, 18.958], [5.948, 4.073, 22.902], [8.732, 7.489, 20.662], [2.286, 2.309, 20.309], [3.49, 4.012, 20.397], [4.834, 2.323, 22.614], [2.107, 9.321, 22.411], [9.757, 4.071, 24.421], [5.943, 0.571, 22.895], [3.722, 1.483, 15.764], [10.204, 7.513, 19.278], [2.064, 4.073, 24.376], [9.662, 6.589, 13.91], [10.081, 5.823, 22.611], [3.716, 2.093, 18.629], [6.207, 5.745, 14.048], [8.734, 4.096, 20.447], [6.003, 10.282, 15.746], [1.708, 2.63, 12.094], [1.545, 0.674, 17.746], [7.884, 5.011, 17.038], [1.241, 8.416, 14.971], [2.342, 2.133, 17.009], [2.061, 4.181, 14.215], [10.019, 8.23, 14.145], [6.781, 8.561, 15.777], [8.883, 5.938, 18.619], [8.652, 8.828, 15.367], [3.634, 9.481, 14.529], [9.373, 2.43, 16.228], [8.926, 2.484, 14.367], [3.751, 9.45, 18.722], [6.091, 10.518, 13.14], [7.506, 3.307, 16.48], [4.672, 0.472, 14.449], [8.955, 9.086, 18.653], [9.716, 4.304, 16.967], [6.256, 9.489, 18.904], [2.838, 5.186, 15.63], [5.114, 4.805, 15.048], [1.41, 3.054, 18.577], [9.432, 0.696, 16.765]]}, "run_times": ["melt and quench of 2 cells with the learned potential PET-MAD, 64 runs (172 atoms): 2,526 to 6,703 s each on 4 vCPUs (AMD EPYC, Intel Xeon).", "r²SCAN relaxation, 128 runs (172 atoms): 105 to 1,336 s each on 16 vCPUs (AMD EPYC, Intel Xeon).", "HSE06 single point, 4 runs (172 atoms): 536 to 884 s each on 16 vCPUs (AMD EPYC)."]}